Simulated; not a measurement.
{"material": "amorphous Dy₀.₆Hf₀.₄O₁.₄₆N₀.₁₆ on GaN", "family": "amorphous insulators on GaN and silicon carbide", "design": {"channel": "GaN", "host": "Dy", "guest": "Hf", "share": 0.4, "nitrogen": 0.1}, "what": "one periodic stack of amorphous Dy₀.₆Hf₀.₄O₁.₄₆N₀.₁₆ and GaN(0001), with two interfaces", "formula": "Dy24Ga120Hf16H18N128O65", "method": "Quenched from the melt with the learned potential PET-MAD, and partly relaxed in r²SCAN (our DFT code) with the channel's inner planes held. The barriers use this stack's line-up, HSE06 edges for the channel, and dielectric-dependent PBE0 edges for the vibrating glass. The channel is two mirrored halves, whose backs are capped with hydrogen and face each other across a gap.", "check_against_measurements": {"summary": "Barriers for holes were compared with 18 photoemission values from three groups, mostly of simple oxides on GaN. A change of insulator within one group's values was 0.63 eV off, against 1.03 eV for predicting no change, but among the metal oxides alone it was hardly better than predicting no change. Barriers for electrons failed the same check (1.6 eV off, no better than no change), and oxynitrides, the interface's own dipole and the other properties are unchecked.", "properties": {"barrier for holes": {"bar": "missed, with an error in a change of 0.63 eV, where 0.5 was allowed and predicting no change gives 1.03", "least_change_taken_as_resolved": "0.65 eV"}}, "failed": {"barrier for electrons": "an error in a change of 1.63 eV, against a bar of 0.50 and 1.60 for predicting no change"}}, "known_limit": "Against 12 measured cases on GaN and SiC, ten of this method's conduction edges were within about 0.8 eV, as often high as low. MgO's was about 3 eV too low, and that of an oxide of Al and Ti 1.5 eV too high. So a change in the barrier for electrons between insulators was no better than predicting none. Where our DFT code holds a lanthanide's 4f shell in the core, it uses pslibrary's PAW files with an added f projector. That projector was set by agreement with VASP, so a repeat in VASP isn't wholly independent.", "caveats": ["The learned potential treated Dy as Y. DFT has Dy with its 4f shell in the core, so the edges leave out any 4f levels.", "By our own rule, a cell is partly crystallised if its cations' strongest Bragg peak is over half a perfect crystal's. Glassy ones have 0.15 to 0.4 of it, and some lie between.", "The hybrid's gaps of these glasses can miss those of real films by about 2 eV either way. Silica's is 9.9 eV against a measured 8.9 (Afanas'ev and Stesmans, 2000), and MgO's barriers on GaN are 2.3 eV for holes and 0.1 for electrons, against a measured 1.2 and 2.8 (Supardan and colleagues, 2019)."], "quench_ps": 13.8, "partly_crystallised": false, "strongest_bragg_peak_of_the_cations": 0.271, "barriers_ev": {"electrons": 1.248, "holes": 0.607}, "r2scan_gap_at_one_k_point_ev": 1.812, "largest_force_left_ev_angstrom": 0.07, "structure_from_learned_potential": {"lattice_angstrom": [[9.567, 5.524, 0.0], [-9.567, 5.524, 0.0], [0.0, 0.0, 45.586]], "sites_fractional": [["Ga", 0.9844, 0.493, 0.6146], ["Ga", 0.1612, 0.8272, 0.6163], ["Ga", 0.9954, 0.9971, 0.6184], ["Ga", 0.1572, 0.3265, 0.6175], ["Ga", 0.3257, 0.6581, 0.6146], ["Ga", 0.3226, 0.1618, 0.6147], ["Ga", 0.4913, 0.4917, 0.616], ["Ga", 0.6581, 0.8267, 0.6173], ["Ga", 0.4939, 0.9908, 0.6156], ["Ga", 0.6557, 0.3289, 0.605], ["Ga", 0.8251, 0.6645, 0.6163], ["Ga", 0.8283, 0.1678, 0.6184], ["N", 0.1569, 0.659, 0.6018], ["N", 0.329, 0.9953, 0.6019], ["N", 0.1565, 0.1606, 0.6013], ["N", 0.3258, 0.4917, 0.6014], ["N", 0.4941, 0.8263, 0.6013], ["N", 0.4882, 0.3256, 0.5994], ["N", 0.6593, 0.6633, 0.6017], ["N", 0.8268, 0.9978, 0.6043], ["N", 0.6597, 0.1615, 0.6017], ["N", 0.823, 0.4987, 0.6], ["N", 0.9948, 0.8308, 0.6025], ["N", 0.9898, 0.3292, 0.6014], ["Ga", 0.1659, 0.6661, 0.5587], ["Ga", 0.3327, 0.9992, 0.5589], ["Ga", 0.1644, 0.1659, 0.5589], ["Ga", 0.3319, 0.4983, 0.5589], ["Ga", 0.4998, 0.8319, 0.5586], ["Ga", 0.4958, 0.3327, 0.5567], ["Ga", 0.6658, 0.6666, 0.5591], ["Ga", 0.833, 0.9996, 0.5601], ["Ga", 0.6665, 0.1634, 0.5577], ["Ga", 0.8348, 0.5026, 0.557], ["Ga", 0.9999, 0.8342, 0.5594], ["Ga", 0.9991, 0.3324, 0.559], ["N", 0.0, 0.5, 0.5445], ["N", 0.1667, 0.8333, 0.5445], ["N", 0.0, 0.0, 0.5445], ["N", 0.1667, 0.3333, 0.5445], ["N", 0.3333, 0.6667, 0.5445], ["N", 0.3333, 0.1667, 0.5445], ["N", 0.5, 0.5, 0.5445], ["N", 0.6667, 0.8333, 0.5445], ["N", 0.5, 0.0, 0.5445], ["N", 0.6667, 0.3333, 0.5445], ["N", 0.8333, 0.6667, 0.5445], ["N", 0.8333, 0.1667, 0.5445], ["Ga", 0.0, 0.5, 0.5015], ["Ga", 0.1667, 0.8333, 0.5015], ["Ga", 0.0, 0.0, 0.5015], ["Ga", 0.1667, 0.3333, 0.5015], ["Ga", 0.3333, 0.6667, 0.5015], ["Ga", 0.3333, 0.1667, 0.5015], ["Ga", 0.5, 0.5, 0.5015], ["Ga", 0.6667, 0.8333, 0.5015], ["Ga", 0.5, 0.0, 0.5015], ["Ga", 0.6667, 0.3333, 0.5015], ["Ga", 0.8333, 0.6667, 0.5015], ["Ga", 0.8333, 0.1667, 0.5015], ["N", 0.1667, 0.6667, 0.4875], ["N", 0.3333, 1.0, 0.4875], ["N", 0.1667, 0.1667, 0.4875], ["N", 0.3333, 0.5, 0.4875], ["N", 0.5, 0.8333, 0.4875], ["N", 0.5, 0.3333, 0.4875], ["N", 0.6667, 0.6667, 0.4875], ["N", 0.8333, 1.0, 0.4875], ["N", 0.6667, 0.1667, 0.4875], ["N", 0.8333, 0.5, 0.4875], ["N", 0.0, 0.8333, 0.4875], ["N", 1.0, 0.3333, 0.4875], ["Ga", 0.1667, 0.6667, 0.4446], ["Ga", 0.3333, 1.0, 0.4446], ["Ga", 0.1667, 0.1667, 0.4446], ["Ga", 0.3333, 0.5, 0.4446], ["Ga", 0.5, 0.8333, 0.4446], ["Ga", 0.5, 0.3333, 0.4446], ["Ga", 0.6667, 0.6667, 0.4446], ["Ga", 0.8333, 1.0, 0.4446], ["Ga", 0.6667, 0.1667, 0.4446], ["Ga", 0.8333, 0.5, 0.4446], ["Ga", 0.0, 0.8333, 0.4446], ["Ga", 1.0, 0.3333, 0.4446], ["N", 0.0, 0.5, 0.4305], ["N", 0.1667, 0.8333, 0.4305], ["N", 0.0, 0.0, 0.4305], ["N", 0.1667, 0.3333, 0.4305], ["N", 0.3333, 0.6667, 0.4305], ["N", 0.3333, 0.1667, 0.4305], ["N", 0.5, 0.5, 0.4305], ["N", 0.6667, 0.8333, 0.4305], ["N", 0.5, 0.0, 0.4305], ["N", 0.6667, 0.3333, 0.4305], ["N", 0.8333, 0.6667, 0.4305], ["N", 0.8333, 0.1667, 0.4305], ["Ga", 0.0, 0.5, 0.3876], ["Ga", 0.1667, 0.8333, 0.3876], ["Ga", 0.0, 0.0, 0.3876], ["Ga", 0.1667, 0.3333, 0.3876], ["Ga", 0.3333, 0.6667, 0.3876], ["Ga", 0.3333, 0.1667, 0.3876], ["Ga", 0.5, 0.5, 0.3876], ["Ga", 0.6667, 0.8333, 0.3876], ["Ga", 0.5, 0.0, 0.3876], ["Ga", 0.6667, 0.3333, 0.3876], ["Ga", 0.8333, 0.6667, 0.3876], ["Ga", 0.8333, 0.1667, 0.3876], ["N", 0.1667, 0.6667, 0.3736], ["N", 0.3333, 1.0, 0.3736], ["N", 0.1667, 0.1667, 0.3736], ["N", 0.3333, 0.5, 0.3736], ["N", 0.5, 0.8333, 0.3736], ["N", 0.5, 0.3333, 0.3736], ["N", 0.6667, 0.6667, 0.3736], ["N", 0.8333, 1.0, 0.3736], ["N", 0.6667, 0.1667, 0.3736], ["N", 0.8333, 0.5, 0.3736], ["N", 0.0, 0.8333, 0.3736], ["N", 1.0, 0.3333, 0.3736], ["H", 0.3333, 1.0, 0.3512], ["H", 0.1667, 0.1667, 0.3512], ["H", 0.3333, 0.5, 0.3512], ["H", 0.5, 0.8333, 0.3512], ["H", 0.6667, 0.6667, 0.3512], ["H", 0.6667, 0.1667, 0.3512], ["H", 0.8333, 0.5, 0.3512], ["H", 0.0, 0.8333, 0.3512], ["H", 1.0, 0.3333, 0.3512], ["Ga", 0.0088, 0.5043, 0.0015], ["Ga", 0.17, 0.8371, 0.9996], ["Ga", 0.0074, 0.0035, 0.0003], ["Ga", 0.1756, 0.3328, 0.001], ["Ga", 0.3428, 0.6782, 0.0022], ["Ga", 0.3452, 0.1707, 0.9981], ["Ga", 0.5048, 0.5046, 0.9988], ["Ga", 0.6776, 0.8344, 0.0001], ["Ga", 0.5061, 0.0035, 0.9996], ["Ga", 0.6744, 0.3367, 0.9985], ["Ga", 0.8407, 0.6666, 0.0016], ["Ga", 0.8443, 0.1718, 0.9997], ["N", 0.1721, 0.6724, 0.0148], ["N", 0.3407, 0.004, 0.0134], ["N", 0.1774, 0.1679, 0.0136], ["N", 0.3374, 0.5053, 0.0138], ["N", 0.5129, 0.8413, 0.0141], ["N", 0.5085, 0.3383, 0.013], ["N", 0.6712, 0.6663, 0.0142], ["N", 0.8411, 0.0049, 0.0142], ["N", 0.6742, 0.1692, 0.0129], ["N", 0.839, 0.4985, 0.0144], ["N", 0.0061, 0.8378, 0.0148], ["N", 0.0093, 0.3354, 0.0142], ["Ga", 0.1672, 0.6678, 0.0573], ["Ga", 0.3342, 0.0009, 0.0565], ["Ga", 0.1683, 0.1665, 0.0568], ["Ga", 0.334, 0.5005, 0.0569], ["Ga", 0.5024, 0.8353, 0.0571], ["Ga", 0.5013, 0.334, 0.0562], ["Ga", 0.6667, 0.6663, 0.0569], ["Ga", 0.8342, 0.0006, 0.0569], ["Ga", 0.6677, 0.1671, 0.0564], ["Ga", 0.8335, 0.4993, 0.0571], ["Ga", 0.0012, 0.8343, 0.0572], ["Ga", 0.0009, 0.3332, 0.0571], ["N", 0.0, 0.5, 0.071], ["N", 0.1667, 0.8333, 0.071], ["N", 0.0, 0.0, 0.071], ["N", 0.1667, 0.3333, 0.071], ["N", 0.3333, 0.6667, 0.071], ["N", 0.3333, 0.1667, 0.071], ["N", 0.5, 0.5, 0.071], ["N", 0.6667, 0.8333, 0.071], ["N", 0.5, 0.0, 0.071], ["N", 0.6667, 0.3333, 0.071], ["N", 0.8333, 0.6667, 0.071], ["N", 0.8333, 0.1667, 0.071], ["Ga", 0.0, 0.5, 0.1139], ["Ga", 0.1667, 0.8333, 0.1139], ["Ga", 0.0, 0.0, 0.1139], ["Ga", 0.1667, 0.3333, 0.1139], ["Ga", 0.3333, 0.6667, 0.1139], ["Ga", 0.3333, 0.1667, 0.1139], ["Ga", 0.5, 0.5, 0.1139], ["Ga", 0.6667, 0.8333, 0.1139], ["Ga", 0.5, 0.0, 0.1139], ["Ga", 0.6667, 0.3333, 0.1139], ["Ga", 0.8333, 0.6667, 0.1139], ["Ga", 0.8333, 0.1667, 0.1139], ["N", 0.1667, 0.6667, 0.128], ["N", 0.3333, 1.0, 0.128], ["N", 0.1667, 0.1667, 0.128], ["N", 0.3333, 0.5, 0.128], ["N", 0.5, 0.8333, 0.128], ["N", 0.5, 0.3333, 0.128], ["N", 0.6667, 0.6667, 0.128], ["N", 0.8333, 1.0, 0.128], ["N", 0.6667, 0.1667, 0.128], ["N", 0.8333, 0.5, 0.128], ["N", 0.0, 0.8333, 0.128], ["N", 1.0, 0.3333, 0.128], ["Ga", 0.1667, 0.6667, 0.1709], ["Ga", 0.3333, 1.0, 0.1709], ["Ga", 0.1667, 0.1667, 0.1709], ["Ga", 0.3333, 0.5, 0.1709], ["Ga", 0.5, 0.8333, 0.1709], ["Ga", 0.5, 0.3333, 0.1709], ["Ga", 0.6667, 0.6667, 0.1709], ["Ga", 0.8333, 1.0, 0.1709], ["Ga", 0.6667, 0.1667, 0.1709], ["Ga", 0.8333, 0.5, 0.1709], ["Ga", 0.0, 0.8333, 0.1709], ["Ga", 1.0, 0.3333, 0.1709], ["N", 0.0, 0.5, 0.185], ["N", 0.1667, 0.8333, 0.185], ["N", 0.0, 0.0, 0.185], ["N", 0.1667, 0.3333, 0.185], ["N", 0.3333, 0.6667, 0.185], ["N", 0.3333, 0.1667, 0.185], ["N", 0.5, 0.5, 0.185], ["N", 0.6667, 0.8333, 0.185], ["N", 0.5, 0.0, 0.185], ["N", 0.6667, 0.3333, 0.185], ["N", 0.8333, 0.6667, 0.185], ["N", 0.8333, 0.1667, 0.185], ["Ga", 0.0, 0.5, 0.2279], ["Ga", 0.1667, 0.8333, 0.2279], ["Ga", 0.0, 0.0, 0.2279], ["Ga", 0.1667, 0.3333, 0.2279], ["Ga", 0.3333, 0.6667, 0.2279], ["Ga", 0.3333, 0.1667, 0.2279], ["Ga", 0.5, 0.5, 0.2279], ["Ga", 0.6667, 0.8333, 0.2279], ["Ga", 0.5, 0.0, 0.2279], ["Ga", 0.6667, 0.3333, 0.2279], ["Ga", 0.8333, 0.6667, 0.2279], ["Ga", 0.8333, 0.1667, 0.2279], ["N", 0.1667, 0.6667, 0.2419], ["N", 0.3333, 1.0, 0.2419], ["N", 0.1667, 0.1667, 0.2419], ["N", 0.3333, 0.5, 0.2419], ["N", 0.5, 0.8333, 0.2419], ["N", 0.5, 0.3333, 0.2419], ["N", 0.6667, 0.6667, 0.2419], ["N", 0.8333, 1.0, 0.2419], ["N", 0.6667, 0.1667, 0.2419], ["N", 0.8333, 0.5, 0.2419], ["N", 0.0, 0.8333, 0.2419], ["N", 1.0, 0.3333, 0.2419], ["H", 0.3333, 1.0, 0.2643], ["H", 0.1667, 0.1667, 0.2643], ["H", 0.3333, 0.5, 0.2643], ["H", 0.5, 0.8333, 0.2643], ["H", 0.6667, 0.6667, 0.2643], ["H", 0.6667, 0.1667, 0.2643], ["H", 0.8333, 0.5, 0.2643], ["H", 0.0, 0.8333, 0.2643], ["H", 1.0, 0.3333, 0.2643], ["O", 0.3525, 0.7134, 0.9621], ["O", 0.8693, 0.4708, 0.8985], ["Hf", 0.519, 0.1748, 0.9284], ["Dy", 0.6381, 0.6222, 0.6825], ["O", 0.5111, 0.9187, 0.773], ["N", 0.5888, 0.5237, 0.8348], ["Hf", 0.5344, 0.7637, 0.7546], ["Hf", 0.2271, 0.9441, 0.7485], ["Dy", 0.7777, 0.2998, 0.8635], ["Dy", 0.46, 0.7966, 0.685], ["Dy", 0.6877, 0.9962, 0.935], ["O", 0.8663, 0.0211, 0.9076], ["Hf", 0.9477, 0.2985, 0.745], ["O", 0.2075, 0.7934, 0.7817], ["O", 0.6503, 0.2545, 0.8223], ["N", 0.3832, 0.9979, 0.9007], ["O", 0.6888, 0.3218, 0.9576], ["O", 0.0751, 0.7917, 0.8533], ["O", 0.1928, 0.1806, 0.9074], ["O", 0.1888, 0.3174, 0.9589], ["O", 0.2199, 0.6686, 0.9081], ["Dy", 0.181, 0.9964, 0.8772], ["O", 0.0326, 0.3448, 0.9119], ["O", 0.791, 0.2757, 0.7191], ["Dy", 0.1731, 0.1853, 0.6853], ["Dy", 0.1827, 0.1512, 0.8103], ["Dy", 0.5634, 0.6822, 0.8874], ["O", 0.7262, 0.6733, 0.9098], ["O", 0.8525, 0.5076, 0.8398], ["O", 0.7813, 0.1322, 0.7668], ["O", 0.1763, 0.9955, 0.7097], ["N", 0.1265, 0.3111, 0.6575], ["O", 0.003, 0.011, 0.9595], ["Dy", 0.2838, 0.4407, 0.7439], ["Hf", 0.0337, 0.1672, 0.9305], ["Dy", 0.8044, 0.6393, 0.7462], ["O", 0.1677, 0.827, 0.6567], ["O", 0.6471, 0.8156, 0.6592], ["O", 0.4748, 0.6331, 0.7183], ["Dy", 0.589, 0.0716, 0.7362], ["Hf", 0.4716, 0.9225, 0.8703], ["Dy", 0.9971, 0.8056, 0.6848], ["N", 0.9877, 0.4674, 0.7761], ["O", 0.8665, 0.1859, 0.9579], ["O", 0.3557, 0.883, 0.7184], ["O", 0.0993, 0.9885, 0.773], ["O", 0.5296, 0.7334, 0.8037], ["N", 0.1189, 0.4652, 0.7227], ["Hf", 0.3725, 0.3503, 0.9309], ["Hf", 0.8667, 0.8142, 0.9381], ["O", 0.5106, 0.4641, 0.654], ["O", 0.4033, 0.719, 0.8556], ["Dy", 0.4024, 0.3613, 0.8603], ["O", 0.9651, 0.1338, 0.7204], ["O", 0.3491, 0.3144, 0.7193], ["O", 0.4287, 0.936, 0.8274], ["O", 0.9872, 0.9885, 0.6606], ["Hf", 0.1367, 0.6205, 0.7511], ["Hf", 0.3173, 0.8405, 0.9344], ["O", 0.8668, 0.6739, 0.9625], ["Dy", 0.906, 0.0063, 0.7625], ["O", 0.9262, 0.2632, 0.8381], ["O", 0.71, 0.8434, 0.96], ["N", 0.3199, 0.6274, 0.7683], ["Hf", 0.6846, 0.4446, 0.8111], ["Hf", 0.0733, 0.3827, 0.8089], ["Dy", 0.0275, 0.6805, 0.8144], ["O", 0.9398, 0.4738, 0.6548], ["O", 0.6167, 0.429, 0.7676], ["O", 0.5318, 0.8466, 0.9053], ["Hf", 0.8686, 0.3664, 0.934], ["Hf", 0.7046, 0.7392, 0.8143], ["O", 0.8248, 0.7896, 0.7117], ["O", 0.2249, 0.3718, 0.835], ["O", 0.3166, 0.646, 0.6551], ["O", 0.0241, 0.4937, 0.9611], ["Dy", 0.7451, 0.3306, 0.6784], ["O", 0.6369, 0.9181, 0.7189], ["O", 0.3846, 0.195, 0.9572], ["O", 0.791, 0.1659, 0.6585], ["O", 0.33, 0.1633, 0.8422], ["O", 0.038, 0.7236, 0.7328], ["O", 0.1878, 0.8534, 0.9598], ["O", 0.6998, 0.1928, 0.9101], ["O", 0.6698, 0.0505, 0.858], ["Dy", 0.2207, 0.5204, 0.9404], ["O", 0.055, 0.0427, 0.8452], ["O", 0.8244, 0.6621, 0.6564], ["O", 0.7187, 0.774, 0.7654], ["O", 0.166, 0.5889, 0.8262], ["O", 0.3079, 0.156, 0.6547], ["Dy", 0.1241, 0.4873, 0.6741], ["O", 0.4909, 0.9687, 0.6559], ["Hf", 0.5147, 0.3121, 0.7315], ["Dy", 0.8671, 0.028, 0.8574], ["Dy", 0.2096, 0.5288, 0.8719], ["O", 0.8283, 0.6576, 0.7966], ["O", 0.7542, 0.7954, 0.8563], ["Dy", 0.8787, 0.6617, 0.8795], ["O", 0.4968, 0.314, 0.9033], ["O", 0.8049, 0.9626, 0.8093], ["O", 0.474, 0.4996, 0.9593], ["O", 0.536, 0.1905, 0.7008], ["O", 0.0068, 0.8486, 0.9065], ["O", 0.5047, 0.0079, 0.957], ["O", 0.6836, 0.4767, 0.7102], ["Dy", 0.6548, 0.0628, 0.8081], ["Dy", 0.3456, 0.012, 0.6784], ["N", 0.0914, 0.2664, 0.776], ["Hf", 0.3557, 0.7472, 0.8085], ["Dy", 0.8178, 0.0104, 0.6839], ["N", 0.3572, 0.4836, 0.8993], ["O", 0.4159, 0.122, 0.7545]]}, "structure_after_r2scan": {"lattice_angstrom": [[9.567, 5.524, 0.0], [-9.567, 5.524, 0.0], [0.0, 0.0, 45.586]], "sites_fractional": [["Ga", 0.9864, 0.4939, 0.6148], ["Ga", 0.1629, 0.8281, 0.6165], ["Ga", 0.9969, 0.9978, 0.6187], ["Ga", 0.1588, 0.3276, 0.6177], ["Ga", 0.3275, 0.6592, 0.6147], ["Ga", 0.3241, 0.1627, 0.615], ["Ga", 0.4925, 0.4929, 0.616], ["Ga", 0.6596, 0.8273, 0.6176], ["Ga", 0.4952, 0.9915, 0.6158], ["Ga", 0.6574, 0.3301, 0.6055], ["Ga", 0.8267, 0.6654, 0.6164], ["Ga", 0.83, 0.1681, 0.6185], ["N", 0.1585, 0.66, 0.6018], ["N", 0.3303, 0.9962, 0.6019], ["N", 0.1578, 0.1612, 0.6015], ["N", 0.3272, 0.4931, 0.6013], ["N", 0.4959, 0.8273, 0.6014], ["N", 0.4897, 0.3264, 0.5997], ["N", 0.6609, 0.6643, 0.6018], ["N", 0.8282, 0.998, 0.6043], ["N", 0.6611, 0.1625, 0.6018], ["N", 0.8248, 0.4995, 0.6002], ["N", 0.9965, 0.8318, 0.6026], ["N", 0.9912, 0.33, 0.6014], ["Ga", 0.1661, 0.6663, 0.5589], ["Ga", 0.3329, 0.9995, 0.5591], ["Ga", 0.1645, 0.166, 0.5591], ["Ga", 0.3319, 0.4985, 0.559], ["Ga", 0.5, 0.8319, 0.5588], ["Ga", 0.496, 0.3328, 0.5571], ["Ga", 0.6659, 0.6669, 0.5592], ["Ga", 0.8332, 0.9995, 0.5602], ["Ga", 0.6666, 0.1635, 0.558], ["Ga", 0.8351, 0.5028, 0.5573], ["Ga", 0.0001, 0.8343, 0.5596], ["Ga", 0.9994, 0.3325, 0.5591], ["N", 0.0, 0.5, 0.5445], ["N", 0.1667, 0.8333, 0.5445], ["N", 0.0, 0.0, 0.5445], ["N", 0.1667, 0.3333, 0.5445], ["N", 0.3333, 0.6667, 0.5445], ["N", 0.3333, 0.1667, 0.5445], ["N", 0.5, 0.5, 0.5445], ["N", 0.6667, 0.8333, 0.5445], ["N", 0.5, 0.0, 0.5445], ["N", 0.6667, 0.3333, 0.5445], ["N", 0.8333, 0.6667, 0.5445], ["N", 0.8333, 0.1667, 0.5445], ["Ga", 0.0, 0.5, 0.5015], ["Ga", 0.1667, 0.8333, 0.5015], ["Ga", 0.0, 0.0, 0.5015], ["Ga", 0.1667, 0.3333, 0.5015], ["Ga", 0.3333, 0.6667, 0.5015], ["Ga", 0.3333, 0.1667, 0.5015], ["Ga", 0.5, 0.5, 0.5015], ["Ga", 0.6667, 0.8333, 0.5015], ["Ga", 0.5, 0.0, 0.5015], ["Ga", 0.6667, 0.3333, 0.5015], ["Ga", 0.8333, 0.6667, 0.5015], ["Ga", 0.8333, 0.1667, 0.5015], ["N", 0.1667, 0.6667, 0.4875], ["N", 0.3333, 1.0, 0.4875], ["N", 0.1667, 0.1667, 0.4875], ["N", 0.3333, 0.5, 0.4875], ["N", 0.5, 0.8333, 0.4875], ["N", 0.5, 0.3333, 0.4875], ["N", 0.6667, 0.6667, 0.4875], ["N", 0.8333, 1.0, 0.4875], ["N", 0.6667, 0.1667, 0.4875], ["N", 0.8333, 0.5, 0.4875], ["N", 0.0, 0.8333, 0.4875], ["N", 1.0, 0.3333, 0.4875], ["Ga", 0.1667, 0.6667, 0.4446], ["Ga", 0.3333, 1.0, 0.4446], ["Ga", 0.1667, 0.1667, 0.4446], ["Ga", 0.3333, 0.5, 0.4446], ["Ga", 0.5, 0.8333, 0.4446], ["Ga", 0.5, 0.3333, 0.4446], ["Ga", 0.6667, 0.6667, 0.4446], ["Ga", 0.8333, 1.0, 0.4446], ["Ga", 0.6667, 0.1667, 0.4446], ["Ga", 0.8333, 0.5, 0.4446], ["Ga", 0.0, 0.8333, 0.4446], ["Ga", 1.0, 0.3333, 0.4446], ["N", 0.0, 0.5, 0.4305], ["N", 0.1667, 0.8333, 0.4305], ["N", 0.0, 0.0, 0.4305], ["N", 0.1667, 0.3333, 0.4305], ["N", 0.3333, 0.6667, 0.4305], ["N", 0.3333, 0.1667, 0.4305], ["N", 0.5, 0.5, 0.4305], ["N", 0.6667, 0.8333, 0.4305], ["N", 0.5, 0.0, 0.4305], ["N", 0.6667, 0.3333, 0.4305], ["N", 0.8333, 0.6667, 0.4305], ["N", 0.8333, 0.1667, 0.4305], ["Ga", 0.0, 0.5, 0.3876], ["Ga", 0.1667, 0.8333, 0.3876], ["Ga", 0.0, 0.0, 0.3876], ["Ga", 0.1667, 0.3333, 0.3876], ["Ga", 0.3333, 0.6667, 0.3876], ["Ga", 0.3333, 0.1667, 0.3876], ["Ga", 0.5, 0.5, 0.3876], ["Ga", 0.6667, 0.8333, 0.3876], ["Ga", 0.5, 0.0, 0.3876], ["Ga", 0.6667, 0.3333, 0.3876], ["Ga", 0.8333, 0.6667, 0.3876], ["Ga", 0.8333, 0.1667, 0.3876], ["N", 0.1667, 0.6667, 0.3736], ["N", 0.3333, 1.0, 0.3736], ["N", 0.1667, 0.1667, 0.3736], ["N", 0.3333, 0.5, 0.3736], ["N", 0.5, 0.8333, 0.3736], ["N", 0.5, 0.3333, 0.3736], ["N", 0.6667, 0.6667, 0.3736], ["N", 0.8333, 1.0, 0.3736], ["N", 0.6667, 0.1667, 0.3736], ["N", 0.8333, 0.5, 0.3736], ["N", 0.0, 0.8333, 0.3736], ["N", 1.0, 0.3333, 0.3736], ["H", 0.3333, 1.0, 0.3512], ["H", 0.1667, 0.1667, 0.3512], ["H", 0.3333, 0.5, 0.3512], ["H", 0.5, 0.8333, 0.3512], ["H", 0.6667, 0.6667, 0.3512], ["H", 0.6667, 0.1667, 0.3512], ["H", 0.8333, 0.5, 0.3512], ["H", 0.0, 0.8333, 0.3512], ["H", 1.0, 0.3333, 0.3512], ["Ga", 0.0073, 0.5052, 0.0015], ["Ga", 0.1694, 0.8379, 0.9992], ["Ga", 0.0062, 0.0042, 0.0002], ["Ga", 0.1745, 0.3342, 0.0008], ["Ga", 0.3417, 0.6782, 0.0016], ["Ga", 0.344, 0.1717, 0.9979], ["Ga", 0.5041, 0.5051, 0.9988], ["Ga", 0.6763, 0.8353, 1.0], ["Ga", 0.5045, 0.0044, 0.9995], ["Ga", 0.6728, 0.3373, 0.9987], ["Ga", 0.8399, 0.6681, 0.0014], ["Ga", 0.8428, 0.1724, 0.9997], ["N", 0.1716, 0.6731, 0.0147], ["N", 0.3396, 0.005, 0.0134], ["N", 0.1765, 0.1692, 0.0134], ["N", 0.3367, 0.506, 0.0138], ["N", 0.5113, 0.8417, 0.0139], ["N", 0.5073, 0.3387, 0.0132], ["N", 0.6706, 0.6676, 0.0142], ["N", 0.8402, 0.0056, 0.0143], ["N", 0.6729, 0.1698, 0.013], ["N", 0.8381, 0.4999, 0.0144], ["N", 0.0059, 0.839, 0.0146], ["N", 0.0084, 0.3364, 0.0142], ["Ga", 0.1671, 0.6679, 0.0571], ["Ga", 0.334, 0.0009, 0.0564], ["Ga", 0.1683, 0.1665, 0.0566], ["Ga", 0.3339, 0.5008, 0.0568], ["Ga", 0.5022, 0.8352, 0.0569], ["Ga", 0.501, 0.334, 0.0562], ["Ga", 0.6667, 0.6665, 0.0568], ["Ga", 0.8342, 0.0008, 0.0568], ["Ga", 0.6675, 0.1671, 0.0563], ["Ga", 0.8333, 0.4995, 0.057], ["Ga", 0.0012, 0.8344, 0.057], ["Ga", 0.001, 0.3334, 0.057], ["N", 0.0, 0.5, 0.071], ["N", 0.1667, 0.8333, 0.071], ["N", 0.0, 0.0, 0.071], ["N", 0.1667, 0.3333, 0.071], ["N", 0.3333, 0.6667, 0.071], ["N", 0.3333, 0.1667, 0.071], ["N", 0.5, 0.5, 0.071], ["N", 0.6667, 0.8333, 0.071], ["N", 0.5, 0.0, 0.071], ["N", 0.6667, 0.3333, 0.071], ["N", 0.8333, 0.6667, 0.071], ["N", 0.8333, 0.1667, 0.071], ["Ga", 0.0, 0.5, 0.1139], ["Ga", 0.1667, 0.8333, 0.1139], ["Ga", 0.0, 0.0, 0.1139], ["Ga", 0.1667, 0.3333, 0.1139], ["Ga", 0.3333, 0.6667, 0.1139], ["Ga", 0.3333, 0.1667, 0.1139], ["Ga", 0.5, 0.5, 0.1139], ["Ga", 0.6667, 0.8333, 0.1139], ["Ga", 0.5, 0.0, 0.1139], ["Ga", 0.6667, 0.3333, 0.1139], ["Ga", 0.8333, 0.6667, 0.1139], ["Ga", 0.8333, 0.1667, 0.1139], ["N", 0.1667, 0.6667, 0.128], ["N", 0.3333, 1.0, 0.128], ["N", 0.1667, 0.1667, 0.128], ["N", 0.3333, 0.5, 0.128], ["N", 0.5, 0.8333, 0.128], ["N", 0.5, 0.3333, 0.128], ["N", 0.6667, 0.6667, 0.128], ["N", 0.8333, 1.0, 0.128], ["N", 0.6667, 0.1667, 0.128], ["N", 0.8333, 0.5, 0.128], ["N", 0.0, 0.8333, 0.128], ["N", 1.0, 0.3333, 0.128], ["Ga", 0.1667, 0.6667, 0.1709], ["Ga", 0.3333, 1.0, 0.1709], ["Ga", 0.1667, 0.1667, 0.1709], ["Ga", 0.3333, 0.5, 0.1709], ["Ga", 0.5, 0.8333, 0.1709], ["Ga", 0.5, 0.3333, 0.1709], ["Ga", 0.6667, 0.6667, 0.1709], ["Ga", 0.8333, 1.0, 0.1709], ["Ga", 0.6667, 0.1667, 0.1709], ["Ga", 0.8333, 0.5, 0.1709], ["Ga", 0.0, 0.8333, 0.1709], ["Ga", 1.0, 0.3333, 0.1709], ["N", 0.0, 0.5, 0.185], ["N", 0.1667, 0.8333, 0.185], ["N", 0.0, 0.0, 0.185], ["N", 0.1667, 0.3333, 0.185], ["N", 0.3333, 0.6667, 0.185], ["N", 0.3333, 0.1667, 0.185], ["N", 0.5, 0.5, 0.185], ["N", 0.6667, 0.8333, 0.185], ["N", 0.5, 0.0, 0.185], ["N", 0.6667, 0.3333, 0.185], ["N", 0.8333, 0.6667, 0.185], ["N", 0.8333, 0.1667, 0.185], ["Ga", 0.0, 0.5, 0.2279], ["Ga", 0.1667, 0.8333, 0.2279], ["Ga", 0.0, 0.0, 0.2279], ["Ga", 0.1667, 0.3333, 0.2279], ["Ga", 0.3333, 0.6667, 0.2279], ["Ga", 0.3333, 0.1667, 0.2279], ["Ga", 0.5, 0.5, 0.2279], ["Ga", 0.6667, 0.8333, 0.2279], ["Ga", 0.5, 0.0, 0.2279], ["Ga", 0.6667, 0.3333, 0.2279], ["Ga", 0.8333, 0.6667, 0.2279], ["Ga", 0.8333, 0.1667, 0.2279], ["N", 0.1667, 0.6667, 0.2419], ["N", 0.3333, 1.0, 0.2419], ["N", 0.1667, 0.1667, 0.2419], ["N", 0.3333, 0.5, 0.2419], ["N", 0.5, 0.8333, 0.2419], ["N", 0.5, 0.3333, 0.2419], ["N", 0.6667, 0.6667, 0.2419], ["N", 0.8333, 1.0, 0.2419], ["N", 0.6667, 0.1667, 0.2419], ["N", 0.8333, 0.5, 0.2419], ["N", 0.0, 0.8333, 0.2419], ["N", 1.0, 0.3333, 0.2419], ["H", 0.3333, 1.0, 0.2643], ["H", 0.1667, 0.1667, 0.2643], ["H", 0.3333, 0.5, 0.2643], ["H", 0.5, 0.8333, 0.2643], ["H", 0.6667, 0.6667, 0.2643], ["H", 0.6667, 0.1667, 0.2643], ["H", 0.8333, 0.5, 0.2643], ["H", 0.0, 0.8333, 0.2643], ["H", 1.0, 0.3333, 0.2643], ["O", 0.3482, 0.71, 0.9616], ["O", 0.8626, 0.4749, 0.8989], ["Hf", 0.5144, 0.1764, 0.9282], ["Dy", 0.6403, 0.6228, 0.6828], ["O", 0.5191, 0.9196, 0.7736], ["N", 0.5986, 0.5265, 0.8352], ["Hf", 0.5405, 0.7646, 0.7543], ["Hf", 0.2301, 0.9472, 0.7487], ["Dy", 0.7831, 0.3037, 0.8636], ["Dy", 0.4634, 0.7983, 0.6852], ["Dy", 0.6849, 0.9997, 0.9349], ["O", 0.862, 0.0188, 0.908], ["Hf", 0.9512, 0.2984, 0.7449], ["O", 0.2131, 0.7961, 0.7809], ["O", 0.6559, 0.259, 0.823], ["N", 0.3817, 0.0006, 0.9006], ["O", 0.6852, 0.3233, 0.958], ["O", 0.0768, 0.7967, 0.8535], ["O", 0.1874, 0.1814, 0.9077], ["O", 0.185, 0.3202, 0.9588], ["O", 0.217, 0.67, 0.9072], ["Dy", 0.1795, 0.0003, 0.8776], ["O", 0.0231, 0.3432, 0.9118], ["O", 0.795, 0.2707, 0.7183], ["Dy", 0.1775, 0.1889, 0.6858], ["Dy", 0.1877, 0.1562, 0.8107], ["Dy", 0.5615, 0.6882, 0.8878], ["O", 0.7235, 0.6752, 0.9096], ["O", 0.8626, 0.5112, 0.8395], ["O", 0.7857, 0.136, 0.767], ["O", 0.1793, 0.9978, 0.7098], ["N", 0.1305, 0.3142, 0.6576], ["O", 0.0001, 0.0128, 0.9595], ["Dy", 0.2872, 0.4415, 0.7447], ["Hf", 0.0291, 0.168, 0.9305], ["Dy", 0.8094, 0.6431, 0.7461], ["O", 0.1707, 0.8302, 0.6567], ["O", 0.6498, 0.8169, 0.6594], ["O", 0.4824, 0.6357, 0.718], ["Dy", 0.5921, 0.0727, 0.7367], ["Hf", 0.4713, 0.9268, 0.8699], ["Dy", 0.9998, 0.8086, 0.6851], ["N", 0.9908, 0.4691, 0.7755], ["O", 0.8624, 0.1868, 0.9582], ["O", 0.3619, 0.8875, 0.7184], ["O", 0.1033, 0.9909, 0.7735], ["O", 0.5285, 0.7221, 0.8028], ["N", 0.1252, 0.4656, 0.7226], ["Hf", 0.3684, 0.3528, 0.9308], ["Hf", 0.8628, 0.8158, 0.9376], ["O", 0.5095, 0.4675, 0.654], ["O", 0.4072, 0.7233, 0.8553], ["Dy", 0.4072, 0.3676, 0.8604], ["O", 0.9694, 0.1337, 0.7207], ["O", 0.3553, 0.3195, 0.7189], ["O", 0.4338, 0.9396, 0.8268], ["O", 0.9905, 0.9905, 0.6608], ["Hf", 0.1393, 0.6218, 0.7505], ["Hf", 0.317, 0.8408, 0.9337], ["O", 0.8643, 0.6775, 0.9624], ["Dy", 0.9107, 0.0094, 0.7633], ["O", 0.9272, 0.2626, 0.8377], ["O", 0.7065, 0.8458, 0.9599], ["N", 0.3251, 0.6338, 0.767], ["Hf", 0.6936, 0.449, 0.8111], ["Hf", 0.0752, 0.3849, 0.8087], ["Dy", 0.0346, 0.6873, 0.8144], ["O", 0.9432, 0.4747, 0.6548], ["O", 0.6214, 0.4315, 0.7676], ["O", 0.5245, 0.8485, 0.906], ["Hf", 0.8618, 0.3686, 0.9338], ["Hf", 0.7071, 0.7403, 0.8143], ["O", 0.8268, 0.7933, 0.7116], ["O", 0.2294, 0.3755, 0.8346], ["O", 0.3199, 0.6486, 0.655], ["O", 0.018, 0.4942, 0.9612], ["Dy", 0.7484, 0.3285, 0.6786], ["O", 0.6404, 0.9207, 0.7189], ["O", 0.3803, 0.1953, 0.9571], ["O", 0.7931, 0.1645, 0.6585], ["O", 0.3327, 0.1679, 0.843], ["O", 0.04, 0.7256, 0.7322], ["O", 0.1876, 0.8527, 0.9595], ["O", 0.6967, 0.1955, 0.9103], ["O", 0.671, 0.0535, 0.8587], ["Dy", 0.2101, 0.5196, 0.9393], ["O", 0.0563, 0.0464, 0.845], ["O", 0.8268, 0.6655, 0.6563], ["O", 0.726, 0.778, 0.7656], ["O", 0.172, 0.5936, 0.8251], ["O", 0.31, 0.1578, 0.6549], ["Dy", 0.1287, 0.4904, 0.6743], ["O", 0.4928, 0.9699, 0.6559], ["Hf", 0.5194, 0.3153, 0.7313], ["Dy", 0.8676, 0.0293, 0.8576], ["Dy", 0.2126, 0.5343, 0.8707], ["O", 0.8343, 0.6616, 0.7966], ["O", 0.7518, 0.7986, 0.8565], ["Dy", 0.875, 0.6645, 0.8786], ["O", 0.4923, 0.3151, 0.9035], ["O", 0.8038, 0.9645, 0.8097], ["O", 0.4749, 0.4984, 0.9595], ["O", 0.5395, 0.1925, 0.7009], ["O", 0.0028, 0.8505, 0.9061], ["O", 0.5026, 0.0093, 0.9571], ["O", 0.6901, 0.4791, 0.7102], ["Dy", 0.6608, 0.0685, 0.8086], ["Dy", 0.3486, 0.0141, 0.6787], ["N", 0.0956, 0.2684, 0.7763], ["Hf", 0.3626, 0.7509, 0.8074], ["Dy", 0.821, 0.0106, 0.6847], ["N", 0.3542, 0.4867, 0.8991], ["O", 0.4187, 0.1248, 0.7545]]}, "definitions": "The barrier for holes is the channel's valence edge less the insulator's, and that for electrons is the insulator's conduction edge less the channel's. By our own rule, the glass's valence edge passes over one filled level for every 20 anions, which in oxides usually puts it 0.2 to 0.7 eV under the highest, and with nitrogen can put it further. Its conduction edge passes over up to as many empty levels that are spread over fewer than ten atoms.", "run_times": ["r²SCAN and HSE06 on the channel's crystal in our DFT code (4 atoms): 11 s on 16 vCPUs (Intel Xeon).", "melt, quench and vibrations of the glass with PET-MAD, 6 runs (97 atoms): 1,806 to 2,161 s each on 4 vCPUs (AMD EPYC).", "r²SCAN relaxation of the glass in our DFT code, 6 runs (97 atoms): 147 to 404 s each on 16 vCPUs (AMD EPYC, Intel Xeon).", "levels of the glass in our DFT code, once with HSE06 and twice with dielectric-dependent PBE0, 6 runs (97 atoms): 408 to 1,083 s each on 16 vCPUs (AMD EPYC, Intel Xeon).", "melt and quench of the insulator on the channel with PET-MAD, 10 runs (281 atoms): 650 to 1,600 s each on 16 vCPUs (AMD EPYC, Intel Xeon).", "r²SCAN relaxation of the stack in our DFT code, 10 runs (371 atoms): 415 to 814 s each on 16 vCPUs (AMD EPYC, Intel Xeon)."]}